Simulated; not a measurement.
{"formula": "ZnTe", "space_group": "F-43m", "property": "an insulator's gap by self-consistent GW, the same whatever the starting functional", "method": {"name": "QSGW, starting from the crystal as relaxed in r²SCAN+rVV10", "program": "VASP 6.6.1; our DFT code", "as_run": ["QSGW, by VASP on top of our DFT code's G₀W₀, on the structure that r²SCAN+rVV10 relaxed in our DFT code, without spin–orbit coupling or phonons. Starting from HSE06, the levels and orbitals are iterated in both G and the screening."], "by_quantity": ["band gap, least direct gap: QSGW"], "in_general": "Quasiparticle self-consistent GW iterates the levels and orbitals until they reproduce themselves, so it doesn't depend on the starting functional. Its screening lacks the attraction between electrons and holes and is too weak, so its gaps were 0.55 eV wider than measured ones on average over 154 crystals (Großmann and colleagues, 2025). Spin–orbit coupling and phonons, which both narrow gaps, are left out. Our DFT code calculates the first step and VASP the further cycles. Our own scripts extrapolate the first step in plane waves and k-points, add the cycles' change, corrected for their coarse mesh, and interpolate onto denser bands."}, "notes": ["QSGW, by VASP on top of our DFT code's G₀W₀, on the structure that r²SCAN+rVV10 relaxed in our DFT code, without spin–orbit coupling or phonons. Starting from HSE06, the levels and orbitals are iterated in both G and the screening.", "Spin–orbit coupling on Te can narrow the gap by tenths of an eV or more where its p or d states form a band edge, above all a degenerate one."], "values": {"band_gap_by_QSGW_in_eV": 3.06, "least_direct_gap_by_QSGW_in_eV": 3.06}, "structure": {"cell": {"a": 6.082}, "sites": [["Zn", "4a", 0, 0, 0], ["Te", "4c", 0.25, 0.25, 0.25]], "relaxed_in": "r²SCAN+rVV10", "starting_structure": "a measured one from the Crystallography Open Database"}, "notes_on_the_results": {"notes": ["Band gap by QSGW: 3.06 eV, direct, at Γ.", "Between the two edge states HSE06 gives a gap of 2.32 eV, one step of GW from it gives 2.82 and QSGW gives 3.06."], "on_the_method": {"caveats": ["The numerical error is about ±0.09 eV, its largest part from the first step's extrapolations."], "uncertainty_of_the_calculation": {"band gap": "0.09 eV"}}}, "run_times": {"this_calculation": ["Our DFT code, G₀W₀@HSE06 quasiparticle energies with their ground state, 2 runs (2 atoms, 142 bands, 100 eV screening cutoff): 45 s (128 k-points) and 77 s (4×4×4 k-mesh) on 4 vCPUs (Intel Xeon).", "Our DFT code, G₀W₀@r²SCAN quasiparticle energies with their ground state, 4 runs (2 atoms, 2×2×2 k-mesh): from 2 s (142 bands, 100 eV screening cutoff) to 3.7 min (1,895 bands, 600 eV screening cutoff) on 4 vCPUs (Intel Xeon), summing to 5.3 min."]}}